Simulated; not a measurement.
{"formula": "LiI", "space_group": "Fm-3m", "property": "relaxed structure and formation energy", "method": {"name": "r²SCAN+rVV10", "program": "our DFT code", "known_error": "On compounds with a large volume per atom in our tests, it missed measured formation enthalpies by 0.06 eV per atom and volumes by 1.7% on average. Its competing phases and elements may have used one too. Put on one zero, their energies agreed within 0.13 meV per atom in nine of ten, but about one magnetic run in fifty ended in another state."}, "notes": ["A learned potential took the relaxation's first steps, and DFT finished it. No distortion of lower symmetry was looked for, except any that an order of spins or orbitals brings, so the crystal may be unstable against one.", "The values with spin–orbit coupling rest on a further run, with no atom moved. All the others leave it out. In our tests on six compounds, our DFT code and VASP differed by 0.01 eV per atom on average in the coupling's effect on the formation energy.", "The hull is built from a list of measured and predicted phases of these elements, in the same method. Most of those were relaxed by a learned potential and then loosely by DFT, which in a few left the potential's cell as it was.", "The formation energy is relative to bcc Li and solid I₂.", "The gap of a halide in r²SCAN+rVV10 is typically 25 to 35% too narrow, by our tests.", "With spin–orbit coupling a gap in r²SCAN+rVV10 is usually too narrow, so it needn't be nearer the real one than the gap without."], "values": {"formation_energy_eV_per_atom": -1.365, "energy_above_hull_meV_per_atom": 0, "cohesive_energy_eV_per_atom": 2.9, "band_gap_eV": 4.96, "gap_is_direct": false, "least_direct_gap_eV": 5.19, "density_g_per_cm3": 4.19, "volume_Å3_per_atom": 26.53, "magnetic_order": "none", "formation_energy_with_spin_orbit_eV_per_atom": -1.35, "band_gap_with_spin_orbit_eV": 4.62, "least_direct_gap_with_spin_orbit_eV": 4.85, "dimensions_of_bonding": 3, "is_polar": false, "nearest_neighbours_Å": {"Li–I": 2.98}, "neighbours": {"Li": "6 I at 2.98 Å [LiI₆ octahedron]", "I": "6 Li at 2.98 Å"}, "lowest_mixture_of_other_formulas": [{"formula": "LiI3", "space_group": "R-3m", "share_of_atoms": 0.667, "formation_energy_eV_per_atom": -0.641, "structure_is_from": "OQMD"}, {"formula": "Li", "share_of_atoms": 0.333}], "energy_above_that_mixture_meV_per_atom": -938}, "measured": ["Measured at an unlisted temperature: a = 6.000 Å (Wyckoff, Crystal Structures, volume 1, 1963; COD 9008669). The relaxed volume is 1.7% smaller.", "The measured enthalpy of formation is −1.399 eV per atom, at 298 K, taken here to be of the form with space group Fm-3m (quoted by HyperPhysics).", "The measured optical gap is 5.94 eV, the lowest exciton, at an unstated temperature, taken here to be of the form with space group Fm-3m (quoted on the web site homepages.ucl.ac.uk).", "The measured Debye temperature is 200 K, from the low-temperature heat capacity (quoted on the web site homepages.ucl.ac.uk).", "The measured melting point is 742 K (quoted by Sangster and Pelton, Journal of Physical and Chemical Reference Data, 1987).", "The measured heat capacity is 25.5 J/(K·mol of atoms), at 298 K (quoted by the CRC Handbook of Chemistry and Physics, 2000).", "The measured linear thermal expansion is 59.4 × 10⁻⁶/K, at room temperature (quoted by Li, Journal of Physical and Chemical Reference Data, 1976).", "The measured Grüneisen parameter is 2.22, at 298 K (quoted by Belomestnykh et al., 2004).", "The measured highest infrared-active phonon that isn't an LO mode is 144 cm⁻¹, by far-infrared transmission, on a film (Fuller, thesis, 1965).", "The measured electronic permittivity is 3.8 (quoted on the web site tf.uni-kiel.de).", "The measured refractive index is 1.955, for light of 589 nm (quoted by Li, Journal of Physical and Chemical Reference Data, 1976).", "The measured elastic constants are C₁₁ = 29.2 GPa and C₁₂ = 14.3 GPa, an adiabatic constant, at room temperature (quoted on the web site homepages.ucl.ac.uk).", "The measured elastic constant C₄₄ is 14.2 GPa, at room temperature (quoted on the web site homepages.ucl.ac.uk).", "A measured enthalpy of formation is usually for about 298 K, and from the elements in their standard states. It includes zero-point motion and the heat that the compound and its elements take up from 0 K, which a calculated formation energy leaves out.", "Measured: band gap 6.1 eV (NaCl structure).", "Measured: band gap 6.1 eV (rock salt, mostly low-temperature values).", "Measured: band gap 6.0 eV.", "Measured: band gap 5.9 eV.", "Measured: band gap 6.4 eV.", "Measured: cohesive energy 544 kJ/mol (sum over several changes of state).", "Measured: cohesive energy 128 kcal/mol.", "Measured: cohesive energy 128 kcal/mol (six-coordinate structure).", "Measured: density 4.06 g/cm³ (B1).", "Measured: density 4.1 g/cm³.", "Measured: formation enthalpy -271 kJ/mol, or -1.4 eV/atom (cubic).", "Measured: formation enthalpy -271 kJ/mol (cubic).", "Measured: formation enthalpy -270.41 kJ/mol (298.15 K).", "Measured: volume 27.00 Å³/atom (diffraction)."], "structure": {"cell": {"a": 5.965}, "sites": [["Li", "4a", 0, 0, 0], ["I", "4b", 0.5, 0.5, 0.5]], "relaxed_in": "r²SCAN+rVV10", "before_relaxation": {"source": "a measured one from the Crystallography Open Database", "space_group": "Fm-3m", "cell": {"a": 6}, "sites": [["Li", "4a", 0, 0, 0], ["I", "4b", 0.5, 0.5, 0.5]]}}, "notes_on_the_results": {"notes": ["Through its 6 I, Li shares edges with 12 Li, and corners with 6 Li (Li–I–Li 180°).", "Another structure of this formula, one from the Materials Project in space group P6_3mc, lies 1 meV per atom above the crystal, which counts as a tie, and its volume is about 23% larger.", "The relaxed crystal is itself among the listed phases, one from the Materials Project, and the Materials Project or the COD lists a sample in its space group.", "No moments survive from a start with parallel spins.", "The band gap is indirect, from a point near k = (0.17, 0.17, 0) to X. The least direct gap lies at Γ. Here k is in the reciprocal axes of the conventional cell."]}, "run_times": {"relaxation_and_ground_state": ["Our DFT code, r²SCAN+rVV10 single point, 3 runs (2 atoms): from 3 s (9×9×9 k-mesh) to 5 s (6×6×6 k-mesh, spin-polarised) on 4 vCPUs (AMD EPYC), summing to 12 s.", "Our DFT code, r²SCAN+rVV10 relaxation (2 atoms, 6×6×6 k-mesh, 5 steps): 6 s on 4 vCPUs (AMD EPYC).", "Our DFT code, r²SCAN+rVV10 single point with band energies, 2 runs (2 atoms, 6×6×6 k-mesh): 4 s (bands at 47 k-points) and 4 s (bands at 15 k-points) on 4 vCPUs (AMD EPYC).", "Our DFT code, r²SCAN+rVV10+SOC single point with band energies, 2 runs (2 atoms, 5×5×5 k-mesh): 5 s (bands at 7 k-points) and 5 s (with a search for the band edges over many further k-points) on 4 vCPUs (AMD EPYC).", "Together these used 2.4 vCPU-minutes."]}}